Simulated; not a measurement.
{"material": "ErH₂ on InGaAs₂(001)", "family": "metallic compounds on III–V and II–VI semiconductors", "design": {"semiconductor": "InGaAs2", "face": "(001)", "contact": "ErH2"}, "name": "ErH₂ on InGaAs₂(001)", "semiconductor": "InGaAs2", "semiconductor_face": "(001)", "contact": "ErH2", "contact_structure": "relaxed from COD 9009012", "contact_space_group": "Fm-3m", "spin": "none, so any magnetic order is left out", "terminating_element": null, "segregated_element": null, "method": "Periodic cells of alternating semiconductor and contact, each with two interfaces and its own orientation of the contact, which takes the strain. The learned potential PET-MAD chose each cell's endings and arrangement. Our DFT code then relaxed all but the semiconductor's middle in r²SCAN (PAW, 480 eV). A barrier joins r²SCAN's Fermi level to the bulk's HSE06 band edges through the electrostatic potential in that middle, with spin–orbit coupling in the valence edge. It and the interface energy are means of the cell's two interfaces. The interface energy is against the bulk semiconductor and the strained contact, whose strain energy is the learned potential's, at the chemical potentials given, which are in the middle of any range that is left free, and against the pure element for any added atoms. That with no reservoir has each cell at the potentials that favour it least, of those that the two crystals allow with the difference between the two mixed elements held as given. A relaxation has settled once its forces are under 0.12 eV/Å and the next step promises under 0.03 eV, or once they are under 0.35 eV/Å and two steps have gained under 0.03 eV.", "check_against_measurements": {"summary": "This method failed its comparison with measurements on such contacts. Against 47 published barriers of cleanly laid contacts on III–V crystals, nearly all pure metals and two on an antimony-covered face, it was 0.30 eV off (root mean square), and 0.19 eV too low on average. The difference between two contacts on one crystal was 0.22 eV off, which is worse than the 0.17 eV of predicting none, though the difference between two semiconductors under one metal did beat that. These compounds, the ordered alloys and interface energies are unchecked. So these values are this method's, and aren't known to be a real contact's.", "properties": {}}, "known_limit": "Where our DFT code holds a lanthanide's 4f shell in the core, it uses pslibrary's PAW files with an added f projector. That projector was set by agreement with VASP, so a repeat in VASP isn't wholly independent.", "notes": ["arsenic's chemical potential is against its layers as r²SCAN relaxed them, which lie much further apart than in grey arsenic", "the 4f electrons of Er are held in the core, as for a trivalent atom", "every interface is clean and at 0 K; the search lets the outer 3 to 4 Å of each crystal mix, which for a reactive metal can take up most or all of the contact, as that may be only 11 Å thick", "the search is short and can miss the lowest arrangement, and the barriers have no image lowering or band bending", "the k-mesh is shifted to leave out the zone's centre, so states at a band's very edge aren't sampled; a negative barrier means that the Fermi level lies in the band, and its size is rough", "VASP supplied the band edges' small steps from the k-mesh to the true extrema, and the spin–orbit shift", "the learned potential was given Y in place of Er", "the two mixed elements' chemical potentials differ as the energies of formation of InAs and GaAs do, or as nearly as the contact allows", "InGaAs₂ is an ordered crystal, which stands for the alloy with equal parts"], "caution": "Some of these results are doubtful; see the notes after them.", "electron_barrier_eV": -0.38, "hole_barrier_eV": 0.9, "hse06_band_gap_eV": 0.52, "interface_energy_J_per_m2": -0.37, "interface_energy_with_no_reservoir_J_per_m2": 0.87, "values_are": "means over the cells", "cells_without_a_result": 0, "barrier_standard_error_eV": 0.15, "barrier_standard_error_is": "from the difference between a cell's two interfaces", "chemical_potentials_against_the_elements_eV": {"In": -0.36, "Ga": -0.49, "As": -0.36, "Er": -1.21, "H": -0.61}, "cells": [{"contact_face": "(100)", "contact_strains_percent": [3.0, 3.0], "area_angstrom2": 69.0, "formula": "H50As38Er32Ga16In16", "electron_barrier_eV": -0.38, "hole_barrier_eV": 0.9, "interface_energy_J_per_m2": -0.37, "rough_electron_barriers_at_the_semiconductors_upper_and_lower_faces_from_the_field_in_its_middle_eV": [-0.53, -0.23], "k_mesh": [4, 4, 1], "largest_force_eV_per_angstrom": 0.069, "relaxation_settled": true, "thickest_mixed_layer_angstrom": 3.5, "contact_atoms": 82, "contact_atoms_over_3.6_angstrom_from_the_semiconductors": 46, "structure_from_the_learned_potential": {"lattice_angstrom": [[8.308, 0.0, 0.0], [0.0, 8.308, 0.0], [1.899, -0.499, 40.372]], "species": ["Er", "Er", "Er", "Er", "Er", "H", "H", "H", "H", "H", "H", "H", "H", "H", "H", "Er", "Er", "Er", "Er", "Er", "As", "As", "As", "As", "As", "In", "In", "In", "In", "Er", "As", "As", "As", "As", "Ga", "Ga", "Ga", "Ga", "As", "As", "As", "As", "In", "In", "In", "In", "As", "As", "As", "As", "Ga", "Ga", "Ga", "Ga", "As", "As", "As", "As", "In", "In", "In", "In", "As", "As", "As", "As", "Ga", "Ga", "Ga", "Ga", "As", "As", "As", "As", "In", "In", "In", "In", "As", "As", "As", "As", "Er", "Ga", "Ga", "Ga", "Ga", "As", "As", "As", "As", "As", "Er", "Er", "Er", "Er", "Er", "H", "H", "H", "H", "H", "H", "H", "H", "H", "H", "Er", "Er", "Er", "Er", "Er", "H", "H", "H", "H", "H", "H", "H", "H", "H", "H", "Er", "Er", "Er", "Er", "Er", "H", "H", "H", "H", "H", "H", "H", "H", "H", "H", "Er", "Er", "Er", "Er", "Er", "H", "H", "H", "H", "H", "H", "H", "H", "H", "H"], "cartesian_positions_angstrom": [[7.026, 7.95, -16.305], [2.079, 1.265, -16.311], [5.426, 2.93, -16.233], [0.505, 4.66, -16.115], [3.668, 6.244, -16.093], [1.539, 6.548, -15.681], [2.647, 4.33, -15.729], [4.786, 4.619, -15.033], [7.71, 6.376, -15.02], [1.213, 2.76, -15.029], [2.996, 8.11, -15.0], [6.244, 1.25, -15.021], [3.756, 2.078, -15.029], [0.394, 0.45, -15.013], [5.389, 7.192, -15.003], [6.205, 5.547, -13.554], [7.924, 2.038, -13.604], [1.148, 7.21, -13.548], [4.579, 0.47, -13.553], [2.964, 3.642, -13.631], [0.409, 4.597, -13.07], [3.637, 6.238, -12.876], [5.496, 3.028, -12.576], [2.111, 1.238, -12.233], [7.008, 7.966, -12.076], [1.875, 5.489, -10.853], [6.279, 1.702, -10.401], [2.246, 2.898, -10.186], [6.205, 5.861, -10.394], [1.989, -0.116, -9.624], [0.023, 6.238, -8.728], [4.047, 6.284, -8.803], [0.041, 2.072, -8.739], [4.24, 1.971, -8.681], [-0.082, -0.037, -7.257], [8.343, 4.214, -7.29], [4.196, -0.102, -7.251], [4.166, 4.224, -7.347], [6.218, 8.314, -5.895], [6.241, 4.164, -5.963], [2.058, -0.001, -5.947], [2.111, 4.136, -5.949], [6.231, 6.231, -4.323], [6.231, 2.077, -4.323], [2.077, 6.231, -4.323], [2.077, 2.077, -4.323], [0.0, 6.231, -2.726], [8.308, 2.077, -2.726], [4.154, 6.231, -2.726], [4.154, 2.077, -2.726], [0.0, 0.0, -1.363], [8.308, 4.154, -1.363], [4.154, 0.0, -1.363], [4.154, 4.154, -1.363], [6.231, 8.308, 0.0], [6.231, 4.154, 0.0], [2.077, 0.0, 0.0], [2.077, 4.154, 0.0], [6.231, 6.231, 1.597], [6.231, 2.077, 1.597], [2.077, 6.231, 1.597], [2.077, 2.077, 1.597], [0.0, 6.231, 3.195], [8.308, 2.077, 3.195], [4.154, 6.231, 3.195], [4.154, 2.077, 3.195], [0.0, 0.0, 4.557], [8.308, 4.154, 4.557], [4.154, 0.0, 4.557], [4.154, 4.154, 4.557], [6.226, 8.367, 5.92], [6.235, 4.22, 5.949], [2.078, -0.05, 5.948], [2.081, 4.125, 5.976], [6.017, 2.12, 7.488], [6.403, 6.344, 7.499], [2.088, 2.016, 7.529], [2.066, 6.2, 7.576], [8.205, 2.175, 9.142], [4.269, 5.928, 9.176], [4.088, 1.72, 9.279], [0.06, 6.336, 9.283], [6.492, 4.319, 10.281], [3.472, 3.812, 10.481], [8.243, 0.186, 10.593], [4.348, 7.78, 10.792], [1.076, 3.49, 10.932], [6.396, 8.205, 12.218], [1.464, 1.456, 12.376], [4.853, 3.357, 12.492], [8.132, 4.892, 12.553], [3.131, 6.66, 12.704], [2.345, 4.11, 13.656], [0.619, 7.417, 13.687], [3.977, 0.827, 13.687], [7.28, 2.399, 13.695], [5.642, 5.793, 13.764], [3.136, 2.46, 15.053], [1.478, 5.762, 15.064], [8.09, 0.762, 15.06], [5.641, 1.621, 15.063], [0.658, 3.247, 15.062], [7.302, 6.609, 15.076], [6.463, 4.083, 15.085], [2.285, 0.003, 15.086], [4.85, 7.488, 15.098], [3.975, 4.942, 15.1], [3.142, 6.622, 16.285], [8.133, 4.921, 16.318], [1.472, 1.619, 16.329], [4.806, 3.283, 16.343], [6.468, 8.267, 16.374], [2.31, 8.264, 17.629], [7.309, 6.586, 17.631], [3.967, 4.954, 17.622], [0.648, 3.288, 17.635], [5.631, 1.629, 17.642], [6.469, 4.112, 17.633], [3.135, 2.455, 17.627], [8.138, 0.794, 17.646], [4.788, 7.437, 17.637], [1.484, 5.78, 17.617], [7.302, 2.451, 18.942], [3.968, 0.79, 18.935], [0.654, 7.429, 18.936], [5.637, 5.768, 18.925], [2.312, 4.116, 18.926], [8.133, 0.791, 20.232], [4.8, 7.426, 20.224], [1.479, 5.767, 20.235], [6.47, 4.119, 20.241], [3.147, 2.465, 20.236], [3.977, 4.944, 20.219], [0.654, 3.296, 20.241], [5.637, 1.622, 20.232], [2.306, 8.278, 20.228], [7.296, 6.589, 20.235], [4.813, 3.285, 21.517], [1.481, 1.644, 21.531], [6.467, 8.249, 21.507], [3.143, 6.599, 21.499], [8.13, 4.934, 21.55], [5.655, 1.628, 22.826], [2.317, 8.262, 22.8], [7.258, 6.582, 22.837], [3.968, 4.945, 22.736], [0.687, 3.308, 22.892], [1.499, 5.767, 22.829], [6.465, 4.109, 22.846], [3.154, 2.485, 22.828], [8.111, 0.809, 22.794], [4.807, 7.404, 22.81]]}, "structure_relaxed_in_r2scan": {"lattice_angstrom": [[8.308, 0.0, 0.0], [0.0, 8.308, 0.0], [1.858, -0.449, 40.028]], "species": ["Er", "Er", "Er", "Er", "Er", "H", "H", "H", "H", "H", "H", "H", "H", "H", "H", "Er", "Er", "Er", "Er", "Er", "As", "As", "As", "As", "As", "In", "In", "In", "In", "Er", "As", "As", "As", "As", "Ga", "Ga", "Ga", "Ga", "As", "As", "As", "As", "In", "In", "In", "In", "As", "As", "As", "As", "Ga", "Ga", "Ga", "Ga", "As", "As", "As", "As", "In", "In", "In", "In", "As", "As", "As", "As", "Ga", "Ga", "Ga", "Ga", "As", "As", "As", "As", "In", "In", "In", "In", "As", "As", "As", "As", "Er", "Ga", "Ga", "Ga", "Ga", "As", "As", "As", "As", "As", "Er", "Er", "Er", "Er", "Er", "H", "H", "H", "H", "H", "H", "H", "H", "H", "H", "Er", "Er", "Er", "Er", "Er", "H", "H", "H", "H", "H", "H", "H", "H", "H", "H", "Er", "Er", "Er", "Er", "Er", "H", "H", "H", "H", "H", "H", "H", "H", "H", "H", "Er", "Er", "Er", "Er", "Er", "H", "H", "H", "H", "H", "H", "H", "H", "H", "H"], "cartesian_positions_angstrom": [[7.046, 7.906, -16.239], [2.102, 1.186, -16.253], [5.462, 2.797, -16.149], [0.592, 4.596, -16.06], [3.724, 6.164, -16.007], [1.623, 6.402, -15.583], [2.71, 4.285, -15.667], [5.0, 4.629, -15.117], [7.741, 6.293, -14.989], [1.311, 2.685, -14.976], [2.999, 8.02, -15.001], [6.258, 1.146, -14.997], [3.752, 2.016, -15.011], [0.454, 0.341, -14.988], [5.451, 7.084, -14.993], [6.222, 5.486, -13.505], [7.98, 1.924, -13.644], [1.166, 7.107, -13.547], [4.581, 0.375, -13.64], [2.957, 3.553, -13.625], [0.396, 4.481, -13.111], [3.663, 6.136, -12.995], [5.512, 2.902, -12.725], [2.143, 1.117, -12.248], [6.981, 7.933, -12.198], [1.875, 5.519, -10.942], [6.248, 1.669, -10.478], [2.192, 2.892, -10.263], [6.256, 5.749, -10.396], [1.948, -0.191, -9.62], [-0.019, 6.304, -8.641], [4.06, 6.303, -8.803], [0.006, 2.094, -8.758], [4.201, 1.986, -8.713], [-0.104, 0.004, -7.233], [8.313, 4.23, -7.303], [4.166, -0.074, -7.268], [4.15, 4.223, -7.381], [6.185, 8.325, -5.878], [6.216, 4.157, -5.951], [2.047, 0.016, -5.918], [2.095, 4.142, -5.947], [6.231, 6.231, -4.323], [6.231, 2.077, -4.323], [2.077, 6.231, -4.323], [2.077, 2.077, -4.323], [0.0, 6.231, -2.726], [8.308, 2.077, -2.726], [4.154, 6.231, -2.726], [4.154, 2.077, -2.726], [0.0, 0.0, -1.363], [8.308, 4.154, -1.363], [4.154, 0.0, -1.363], [4.154, 4.154, -1.363], [6.231, 8.308, 0.0], [6.231, 4.154, 0.0], [2.077, 0.0, 0.0], [2.077, 4.154, 0.0], [6.231, 6.231, 1.597], [6.231, 2.077, 1.597], [2.077, 6.231, 1.597], [2.077, 2.077, 1.597], [0.0, 6.231, 3.195], [8.308, 2.077, 3.195], [4.154, 6.231, 3.195], [4.154, 2.077, 3.195], [0.0, 0.0, 4.557], [8.308, 4.154, 4.557], [4.154, 0.0, 4.557], [4.154, 4.154, 4.557], [6.23, 8.376, 5.936], [6.248, 4.294, 5.905], [2.077, -0.034, 5.968], [2.069, 4.182, 5.971], [6.121, 2.211, 7.444], [6.328, 6.358, 7.59], [2.094, 2.071, 7.545], [2.11, 6.227, 7.67], [8.224, 2.157, 9.22], [4.256, 6.108, 9.351], [4.177, 1.929, 9.154], [0.03, 6.298, 9.315], [6.486, 4.28, 10.36], [3.473, 3.933, 10.488], [8.19, 0.126, 10.695], [4.135, 8.154, 10.94], [1.128, 3.466, 11.015], [6.453, 8.158, 12.425], [1.448, 1.437, 12.528], [4.826, 3.326, 12.52], [8.113, 4.823, 12.613], [3.122, 6.534, 12.936], [2.339, 4.047, 13.795], [0.645, 7.368, 13.788], [3.966, 0.758, 13.683], [7.266, 2.35, 13.775], [5.631, 5.749, 13.833], [3.155, 2.391, 15.095], [1.437, 5.687, 15.142], [8.099, 0.725, 15.125], [5.623, 1.583, 15.081], [0.636, 3.192, 15.099], [7.306, 6.554, 15.109], [6.456, 4.043, 15.113], [2.286, -0.033, 15.143], [4.853, 7.466, 15.132], [3.98, 4.852, 15.16], [3.136, 6.559, 16.246], [8.116, 4.88, 16.352], [1.466, 1.581, 16.349], [4.812, 3.258, 16.384], [6.471, 8.226, 16.381], [2.318, 8.229, 17.581], [7.31, 6.562, 17.585], [3.961, 4.926, 17.576], [0.65, 3.246, 17.599], [5.629, 1.568, 17.589], [6.467, 4.069, 17.601], [3.132, 2.401, 17.585], [8.138, 0.758, 17.61], [4.783, 7.415, 17.578], [1.477, 5.749, 17.574], [7.301, 2.412, 18.866], [3.966, 0.752, 18.876], [0.653, 7.404, 18.876], [5.63, 5.745, 18.827], [2.308, 4.088, 18.844], [8.136, 0.77, 20.113], [4.799, 7.384, 20.093], [1.482, 5.733, 20.098], [6.474, 4.106, 20.108], [3.13, 2.436, 20.104], [3.979, 4.925, 20.086], [0.662, 3.256, 20.116], [5.642, 1.584, 20.1], [2.302, 8.252, 20.097], [7.277, 6.56, 20.11], [4.81, 3.261, 21.293], [1.49, 1.618, 21.386], [6.461, 8.232, 21.329], [3.135, 6.575, 21.306], [8.129, 4.91, 21.355], [5.663, 1.611, 22.611], [2.319, 8.207, 22.586], [7.259, 6.543, 22.619], [3.969, 4.92, 22.522], [0.656, 3.319, 22.702], [1.502, 5.731, 22.623], [6.45, 4.083, 22.603], [3.17, 2.482, 22.603], [8.095, 0.778, 22.564], [4.803, 7.354, 22.587]]}}], "notes_on_the_results": {"notes": ["in cell 1 the two interfaces together are rich in the semiconductor's anions, as the search could choose among a face's endings and add atoms; a real contact with fewer to draw on could have another barrier", "at electron barriers under 0.17 eV the Fermi level is inside r²SCAN's own conduction band, whose electrons may hold the barrier up", "in its cell the two crystals have mixed, so the interface isn't abrupt: the barrier there is that of the mixed layer found, and not of the contact's own crystal and face, and the interface energy includes the heat of that reaction, as far as this thin cell and short search let it go", "the search could add or remove atoms at the chemical potentials given, as if from a reservoir, and the interface energy includes what that gained; had the two crystals been their only source, with pure elements left over or the alloy's proportions shifted, the same cells would give 0.87 J/m², or less if those elements reacted in turn", "along (001) this ordered alloy is a stack of pure planes, and the search tried only three of each face's four endings, so which parent compound's layer meets the contact, and a surplus of up to a plane, may come from that limit or from only a slight preference", "the calculated gap is 0.2 to 0.4 eV narrower than the measured one"]}, "run_times": ["structure search with the learned potential PET-MAD, 2 runs (119 to 152 atoms): 555 to 790 s each on 16 vCPUs (AMD EPYC, Intel Xeon).", "r²SCAN relaxation in our DFT code (152 atoms): 331 s on 16 vCPUs (AMD EPYC).", "r²SCAN single point in our DFT code (152 atoms): 1,461 s on 16 vCPUs (Intel Xeon)."]}